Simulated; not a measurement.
{"formula": "Pd2ScF8", "space_group": "C2/m", "property": "magnetic ground state among collinear orders", "method": {"name": "r²SCAN", "program": "dft", "known_error": "On oxides and halides that come out as metals without a U in our tests, it told rightly whether a magnet has a net moment or is an antiferromagnet in 25 of 44, and gave moments to 32 of 38 that have no magnetic order. Its competing phases and elements may have used one too. Put on one zero, their energies agreed within 0.13 meV per atom in nine of ten, but about one magnetic run in fifty ended in another state."}, "notes": ["The moments are spins alone, and a site's is that within a sphere whose radius is about 0.4 of its atom's shortest bond.", "A label such as F2 counts that element's sites, in the structure's order.", "Without a U, r²SCAN can turn an insulating oxide or halide with moments into a metal.", "r²SCAN can give a metal moments that are too large, or that the real one lacks, and can choose the wrong order."], "caution": "Some of these results are doubtful; see the notes after them.", "values": {"magnetic_order": "antiferromagnetic", "kind_of_order_is_decided_in_this_method": true, "net_moment_μB_per_formula_unit": 0.0, "site_moments_μB": {"Pd": [0.29, -0.29], "F2": [0.09, -0.09]}, "list_of_orders": [{"order": "the ground state's order (spins opposed in all of the Pd–Pd pairs at 3.11 Å, all at 3.50 Å, half at 4.56 Å and none at 4.88 Å)", "energy_meV_per_magnetic_atom": -2.1}, {"order": "spins opposed in none of the Pd–Pd pairs at 3.11 Å, none at 3.50 Å, all at 4.56 Å and none at 4.88 Å", "energy_meV_per_magnetic_atom": 0.0}, {"order": "parallel spins", "energy_meV_per_magnetic_atom": 0}, {"order": "spins opposed in none of the Pd–Pd pairs at 3.11 Å, none at 3.50 Å, half at 4.56 Å and none at 4.88 Å", "energy_meV_per_magnetic_atom": 0.3}, {"order": "spins opposed in none of the Pd–Pd pairs at 3.11 Å, all at 3.50 Å, half at 4.56 Å and all at 4.88 Å (0.2 μB on Pd)", "energy_meV_per_magnetic_atom": 35}]}, "structure": {"cell": {"a": 9.032, "b": 6.772, "c": 4.881, "beta": 98.42}, "sites": [["Pd", "4i", 0.3772, 0, 0.7456], ["Sc", "2a", 0, 0, 0], ["F", "4i", 0.1588, 0, 0.7525], ["F", "4i", 0.4082, 0, 0.2576], ["F", "8j", 0.118, 0.2083, 0.2397]], "relaxed_in": "r²SCAN", "starting_structure": "a calculated one from the Alexandria database"}, "ground_state": {"method": "r²SCAN", "program": "dft", "energy_above_hull_meV_per_atom": 80}, "notes_on_the_results": {"notes": ["By their coarse meshes of k-points, the list's energies can be several meV off.", "Spins are opposed in all of the Pd–Pd pairs at 3.08 Å and in all at 3.50 Å. The spins form alternating (1 1 −2) layers, 2.3 Å apart. The pairs that F bridges at over 140° are Pd–F–Pd at 4.88 Å (167°), all parallel.", "This is the lowest state found from 14 collinear starts. The list's distances and energies, per Pd, are from rougher runs with fewer k-points, on the structure relaxed from parallel spins. With the two compared states relaxed and with the full k-points, this state lies 12.2 meV per Pd below parallel spins. The list leaves out further states, from +4.5 up.", "The ground state's Fermi level lies about 0.5 eV below a gap of about 0.3 eV, with 2 holes between them for every 22 atoms."]}}